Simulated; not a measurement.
{"formula": "BaFeAl4", "space_group": "Pmma", "property": "altermagnetism and spin splitting", "method": {"name": "r²SCAN", "program": "dft", "known_error": "Its classing of a given order agreed with a second analysis for all 137 antiferromagnets in our tests, so it is as sure as the calculated order and structure."}, "notes": ["In the calculated order, spins are opposed in all of the Fe–Fe pairs at 4.03 Å and in none at 4.70 Å. The real crystal's pattern can be another.", "The remaining notes are on the crystal's structure and ground state.", "r²SCAN puts the magnetic metals Cr, Fe and Co too low in energy beside many of their compounds, so one that has been made can seem unstable, most of all where that element is among its competing phases.", "r²SCAN can give a metal moments that are too large, or that the real one lacks, and can choose the wrong order."], "structure": {"cell": {"a": 7.934, "b": 4.026, "c": 7.947}, "sites": [["Ba", "2e", 0.25, 0, 0.4032], ["Fe", "2e", 0.25, 0, 0.8413], ["Al", "2a", 0, 0, 0], ["Al", "2f", 0.25, 0.5, 0.0531], ["Al", "4j", 0.0742, 0.5, 0.7584]], "relaxed_in": "r²SCAN", "starting_structure": "a calculated one from the Alexandria database"}, "values": {"is_altermagnet": false, "largest_spin_moment_within_a_sphere_μB": 1.9}, "ground_state": {"method": "r²SCAN", "program": "dft", "energy_above_hull_meV_per_atom": 59, "magnetic_order": "antiferromagnetic"}, "notes_on_the_results": {"notes": ["It isn't an altermagnet, since a translation takes one spin's atoms to the other's, which makes the two spins' bands the same at every k-point. None of the orders that were searched is one."]}}